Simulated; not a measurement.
{"formula": "SrAl2O4", "space_group": "P2_1", "property": "point defect", "of": {"defect": "F on O's site", "site": ["O", "2a", 0.1016, 0.5093, 0.7322]}, "method": {"name": "r²SCAN supercell at one k-point, searched from several starting structures in PBEsol, corrected for its size, and set against HSE06's band edges", "program": "VASP 6.6.1, with our DFT code for the band edges and the permittivity, and pydefect 0.10.1 for the correction", "known_error": "Twenty donors' levels were 0.15 eV from measured ones on average, but the seven deeper than 0.1 eV were 0.4 off and the worst 1.4; formation energies were 0.5 eV off for Schottky and Frenkel pairs, nearly all in halides, and a like calculation of neutral oxygen vacancies was 0.8 eV off."}, "notes": ["The remaining notes are on the crystal's structure and ground state.", "The gap in r²SCAN is typically 20 to 30% too narrow, by our tests."], "caution": "Some of these results are doubtful; see the notes after them.", "structure": {"cell": {"a": 5.164, "b": 8.808, "c": 8.445, "beta": 93.5}, "sites": [["Sr", "2a", 0.199, 0, 0.0303], ["Sr", "2a", 0.2516, 0.9929, 0.4898], ["Al", "2a", 0.2, 0.323, 0.32], ["Al", "2a", 0.2222, 0.3247, 0.7082], ["Al", "2a", 0.2713, 0.6547, 0.2], ["Al", "2a", 0.2883, 0.662, 0.8099], ["O", "2a", 0.0623, 0.1985, 0.8287], ["O", "2a", 0.0979, 0.8276, 0.7941], ["O", "2a", 0.1016, 0.5093, 0.7322], ["O", "2a", 0.1181, 0.275, 0.5131], ["O", "2a", 0.3439, 0.5027, 0.3282], ["O", "2a", 0.3541, 0.6064, 0.0082], ["O", "2a", 0.4083, 0.1769, 0.2687], ["O", "2a", 0.4369, 0.8218, 0.2639]], "relaxed_in": "r²SCAN", "starting_structure": "a measured one from the Crystallography Open Database"}, "values": {"host_band_gap_eV": 5.95, "stable_charges": [1, -1], "transition_levels": [{"charges": "+1/-1", "above_valence_band_eV": 5.3, "below_conduction_band_eV": 0.66}], "formation_energy_with_fermi_level_at_valence_band_top_eV": {"+1": -2.93, "-1": 7.66}, "formation_energy_with_fermi_level_in_mid_gap_eV": 0.04, "growth_for_these_energies": {"favours_the_defect": "most", "chemical_potentials_from_elements_at_0_K_eV": {"F": -6.07, "O": -5.54}, "in_equilibrium_with": ["solid Sr₂Al₆O₁₁ from the Materials Project", "solid SrAl₄ from the Materials Project", "solid Sr₂Al₃O₆F (structure by analogy)"]}}, "ground_state": {"method": "r²SCAN", "program": "our DFT code", "energy_above_hull_meV_per_atom": 0, "magnetic_order": "none"}, "notes_on_the_results": {"notes": ["Charges from +1 to −1 were calculated, in a supercell of 56 atoms whose images lie 9.6 Å apart. There, at one mean-value k-point, away from Γ, VASP relaxed eleven defect structures with PBEsol, and then, with r²SCAN, the best at each charge that the defect held. A relaxation stops, often at its first step in the second functional, once it is predicted to gain under 4 meV more in the first or 8 meV in the second, and that gain is counted. One that runs out of steps may have up to 50 meV left. The size correction (after Kumagai and Oba) uses a static permittivity of 7.1 to 10.6 by axis. Of three sites it is on the one that is lowest at a charge of +1, by 0.01 and 0.09 eV in PBEsol. Its other charges were started only there, and on another site its levels may differ. Of the eight sites that O has, only three were calculated.", "Aligned by the mean electrostatic potential, HSE06's valence-band top lies 0.81 eV below r²SCAN's, and its conduction-band bottom 0.21 eV above r²SCAN's, whose gap is 4.92 eV with the supercell's settings. Unless it is said below, a deep level stays put while those edges move, so its depth changes by that edge's shift.", "The level (+1/−1) takes more than one electron at once (negative U), and there the charge 0 lies 0.58 eV higher by a hydrogen-like estimate.", "At a charge of +1, it has 2 Al at 1.85 Å and 1 Sr at 2.73 Å, where O had 2 Al at 1.76 Å and 2 Sr at 2.54 to 2.61 Å (of which 1 Sr is now 2.86 Å away). At a charge of −1, it has 1 Al at 1.96 Å and 2 Sr at 2.65 to 2.74 Å, where O had 2 Al at 1.76 Å and 2 Sr at 2.54 to 2.61 Å (of which 2 Sr are now 3.15 to 4.77 Å away and 1 Al is now 3.32 Å away), and lies 2.4 Å off the site.", "F₂ and O₂ are taken as no richer than at 1000 K and 1 bar, and all else is at 0 K. With the Fermi level less than 2.93 eV above the valence-band top its energy is below zero, so it would form until it had pushed the Fermi level back.", "At a charge of −1 it has moved so far that it is really an interstitial beside a vacancy. Only the nearest neighbours are listed, so longer bonds may be left out. HSE06 often makes so wide a gap too narrow, by a few tenths of an eV or, in the widest, by over 2 eV, so levels may lie further from one edge or both than is given, and one just inside the true gap may be missed. The edges' error also passes into the formation energies of charged states, and of those with a shallow or localised carrier."]}, "run_times": {"this_property": ["Our DFT code, r²SCAN single point (28 atoms, 24 k-points): 19 s on 4 vCPUs (AMD EPYC).", "Our DFT code, HSE06 single point with band energies (28 atoms, 16 k-points, bands at 1 k-point): 72 s on 16 vCPUs (AMD EPYC).", "Our DFT code, r²SCAN single point with band energies (28 atoms, 54 k-points, bands at 4 k-points): 8 s on 16 vCPUs (AMD EPYC).", "Our DFT code, r²SCAN DFPT Γ-point phonons, permittivity and Born charges with their ground state (28 atoms, 24 k-points, further k-points of its own for the field's response): 69 s on 16 vCPUs (AMD EPYC).", "pydefect, finite-size charge corrections, 10 runs: 2 to 3 s each on 4 vCPUs (AMD EPYC), summing to 27 s.", "Its runs, timed or not, include those on the perfect crystal, and any on an element, but not those behind its hull of competing phases."]}}